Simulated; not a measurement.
{"formula": "Li2ZrF6", "space_group": "P-31m", "property": "relaxed structure and ground state", "method": {"name": "PBE+D3", "program": "dft", "in_general": "The crystal is relaxed with density functional theory in a plane-wave PAW code, using PBE+D3, with spin. That is PBE, a GGA functional, with the D3(BJ) correction for dispersion forces. DFT starts from a learned potential's guess (PET-MAD or PET-OMat) where that lies near the starting structure, and from the starting structure too where the guess goes far. A few collinear magnetic orders are tried wherever a moment survives, and the relaxation keeps the starting symmetry unless such an order lowers it. All this is at 0 K, for perfectly ordered crystals, without zero-point energy, spin–orbit coupling or a Hubbard U."}, "values": {"volume_Å3_per_atom": 11.2, "density_g_per_cm3": 3.61, "formation_energy_eV_per_atom": -3.45, "band_gap_eV": 6.79, "least_direct_gap_eV": 6.87, "magnetic_order": "none"}, "structure": {"cell": {"a": 4.996, "c": 4.665}, "sites": [["Li", "2c", "1/3", "2/3", 0], ["Zr", "1b", 0, 0, 0.5], ["F", "6k", 0.3289, 0, 0.2441]], "relaxed_in": "PBE+D3", "starting_structure": "a measured one from the Crystallography Open Database", "before_relaxation": {"space_group": "P-31m", "cell": {"a": 4.973, "c": 4.658}, "sites": [["Li", "2c", "1/3", "2/3", 0], ["Zr", "1b", 0, 0, 0.5], ["F", "6k", 0.3276, 0, 0.245]]}}, "measured": ["Measured at an unlisted temperature: a = 4.973 Å and c = 4.658 Å (Brunton, Acta Crystallographica B 29, 2294, 1973; COD 2106851). The relaxed volume is 1.1% larger. In the measured cell, the relaxed fractional coordinates put every atom within 0.01 Å of its measured place."], "notes_on_the_results": {"notes": ["Relaxed Li₂ZrF₆: space group P-31m, 9 atoms in the primitive cell, 11.20 Å³ per atom, 3.61 g/cm³", "Neighbours: Li has 6 F at 2.03 Å [LiF₆ octahedron]. Zr has 6 F at 2.03 Å [ZrF₆ octahedron]. F has 2 Li at 2.03 Å and 1 Zr at 2.03 Å. The shortest Li–Li distance is 2.88 Å and Li–Zr 3.71 Å.", "Formation energy: −3.450 eV per atom, from bcc Li (space group Im-3m), hcp Zr (space group P6_3/mmc) and F₂ molecules.", "Magnetism: no moments survive from a start with parallel spins.", "Band gap (PBE+D3): 6.79 eV, indirect, from Γ to M. The least direct gap is 6.87 eV, at a point near k = (0.44, 0, 0). Here k is in the reciprocal axes of the conventional cell."]}, "run_times": {"this_calculation": ["PBE+D3 single point, 2 runs (9 atoms): 3 s (5×5×5 k-mesh, spin-polarised) and 5 s (8×8×8 k-mesh) on 4 vCPUs (AMD EPYC).", "PBE+D3 relaxation (9 atoms, 5×5×5 k-mesh, 6 steps): 4 s on 4 vCPUs (AMD EPYC).", "PBE+D3 single point with band energies, 3 runs (9 atoms, 96 k-points): from 3 s (bands at 21 k-points) to 5 s (bands at 106 k-points) on 4 vCPUs (AMD EPYC), summing to 12 s.", "s-dftd3, D3 dispersion energies at several volumes (9 atoms): 1 s on 4 vCPUs (Intel Xeon).", "Together these used 1.7 vCPU-minutes."]}}